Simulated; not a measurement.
{"formula": "Ba2Ru2Si2C", "space_group": "C2/m", "property": "optical response and colour of a metal", "method": {"name": "r²SCAN", "program": "dft", "known_error": "In our tests on 21 metals, its reflectance near 633 nm missed the measured one by 4 percentage points in the median, but by 19 to 28 in copper, TiN and AuAl₂, and in an earlier test by 38 in VN."}, "notes": ["The spectrum is that of independent particles, without local fields or spin–orbit coupling. The free electrons' damping isn't calculated, but taken as 0.1 eV. The transitions between bands are smeared by 0.1 eV, and their lifetimes, which would smooth peaks and dips, are left out.", "A reflectance is a flat surface's at normal incidence, and the colour is that of its mirror reflection in daylight. They and ε are means over polarisations. The film is free-standing and has that mean ε, and the sunlight is AM1.5G. The sphere is far smaller than the wavelength, and a value for a range is a mean over photon energy.", "The lowest plasmon is taken as the first energy at which ε₁ rises through zero with an ε₂ under 2, or under 5 if that zero is sharp. The strongest peak of energy loss can lie far higher. Over 8 eV ε₁ often grazes zero, so the plasmon can be many eV wide, and another zero could have counted. Its energy hasn't been tested against measurement."], "values": {"unscreened_plasma_energy_of_free_electrons_eV": 3.27, "least_unscreened_plasma_energy_over_polarisations_eV": 2.15, "polarisation_of_plasmon_and_onset": "in the direction in which the crystal conducts best", "lowest_plasmon_eV": 11.63, "interband_onset_eV": null, "reflectance_percent": {"450 nm": 39, "550 nm": 38, "633 nm": 37, "650 nm": 37}, "permittivity_at_633_nm": {"ε1": 4.6, "ε2": 12}, "interband_ε2": {"0.5 eV": 15, "0.75 eV": 19, "1 eV": 15, "1.25 eV": 11, "1.5 eV": 12, "2 eV": 11, "3 eV": 8.7, "5 eV": 6.3}, "colour_CIELAB": {"L*": 68, "a*": 0, "b*": -1, "C*": 1}, "sunlight_absorbed_by_an_opaque_piece_percent": 57, "daylight_through_a_10_nm_film_percent": 38, "width_of_hyperbolic_range_eV": 0.0, "absorption_of_a_small_sphere_in_water_um2_per_um3": {"400 to 700 nm": 15, "700 to 1350 nm": 9.0}, "mean_interband_ε2_from_800_to_2500_nm": 15}, "structure": {"cell": {"a": 11.604, "b": 4.19, "c": 7.835, "beta": 124.46}, "sites": [["Ba", "4i", 0.4396, 0, 0.6796], ["Ru", "4i", 0.1821, 0, 0.0661], ["Si", "4i", 0.2093, 0, 0.7866], ["C", "2a", 0, 0, 0]], "relaxed_in": "r²SCAN", "starting_structure": "a calculated one from the Alexandria database"}, "ground_state": {"method": "r²SCAN", "program": "dft", "energy_above_hull_meV_per_atom": 58, "magnetic_order": "none"}, "notes_on_the_results": {"notes": ["The free electrons' plasma energy is 3.27 eV (4.2 along b, 3.2 nearly perpendicular to the bc plane and 2.1 at 10° from c). The plasmon is given for light polarised in the direction in which the crystal conducts best. That polarisation's ε₁ first rises through zero at 1.42 eV, but with an ε₂ of 12 that is too damped to count as a plasmon. The lowest zero that is sharp, or has little loss, is the plasmon at 11.63 eV.", "Up to 8 eV, the mean ε₂ of the transitions between bands has a local peak of 20 at 0.7 eV. For light polarised in the direction in which the crystal conducts best, the ε₂ of the transitions between bands is already over 1 at 0.3 eV, the lowest energy that is looked at, so no onset is given. A clear window, in which it stays under 1 just above the plasmon, is looked for only where the plasmon lies under 5 eV.", "At 633 nm, by axis, ε is 3.5 + 11i along b, 3.8 + 7.1i at 58° from c and 6.7 + 16i at 23° from a. Depending on the polarisation, the reflectance runs from 22 to 49%, a contrast of 26 points by the unrounded values.", "The absorption of a small sphere of it in water has no strong, clear peak between 0.5 and 5 eV, but rises to 63 μm² per μm³ by 5 eV. The sphere's plasmon needs ε₁ near −3.5 and a small ε₂.", "From 3.77 eV to 6.16 eV, ε₁ is negative for one polarisation and positive for another, and that is the widest of several such stretches. But to count as hyperbolic it has to be larger in size than ε₂ in both, and no such range is 0.05 eV wide. Within that stretch it comes nearest at 4.12 eV, where ε is −3.5 + 8.9i at 4° from a and 4.4 + 7.6i nearly perpendicular to the ab plane."]}, "run_times": {"this_property": ["r²SCAN single point with independent-particle optics (7 atoms, 432 k-points, 216-point k-mesh for the optics, 98 bands, k·p interpolation between the k-points): 39 s on 4 vCPUs (AMD EPYC)."]}}